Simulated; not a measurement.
{"formula": "C20H12Cl4N2", "space_group": "P2_1/c", "property": "Bader charges", "method": {"name": "r²SCAN+rVV10, with Bader's analysis of the density", "program": "our DFT code", "known_error": "In our tests on over 100 crystals, our DFT code's and VASP's mean charges of an element differed by 0.01 e in the median, and by about 0.3 e at most, in perchlorates, where our DFT code's match a calculation with all the electrons."}, "notes": ["Sites are numbered by element in the order of the structure's list, and are given only where an element's atoms differ by 0.05 e or more.", "A Bader charge is not an oxidation state: in a salt it's usually smaller, and in an alloy it also counts how the atoms share the space.", "Our own script averages the atoms' charges, and gives any maximum of the density on a bond between two like atoms of a non-metal or metalloid to those atoms.", "The remaining notes are on the crystal's structure and ground state.", "In a crystal of molecules, the gap in r²SCAN+rVV10 was typically 35 to 45% narrower than by G₀W₀ in our tests."], "caution": "The crystal's structure or ground state is in some doubt; see the notes after the results.", "values": {"mean_charges_e": {"C": 0.13, "H": 0.07, "N": -1.28, "Cl": -0.23}, "charges_of_unlike_sites_e": {"C1": -0.02, "C2": 0.07, "C3": 0.02, "C4": 0.03, "C5": 0.05, "C6": 0.04, "C7": -0.02, "C8": 0.42, "C9": 0.75, "C10": -0.04}, "mean_basin_volumes_Å3": {"C": 10.0, "H": 6.5, "N": 15.9, "Cl": 30.4}}, "structure": {"cell": {"a": 3.829, "b": 14.596, "c": 16.278, "beta": 101.8}, "sites": [["C", "4e", 0.0046, 0.1866, 0.4619], ["C", "4e", 0.0662, 0.7045, 0.1875], ["C", "4e", 0.0507, 0.2381, 0.3933], ["C", "4e", 0.1636, 0.602, 0.0498], ["C", "4e", 0.2373, 0.619, 0.2025], ["C", "4e", 0.2809, 0.5701, 0.1308], ["C", "4e", 0.3373, 0.9151, 0.9979], ["C", "4e", 0.3775, 0.5439, 0.4227], ["C", "4e", 0.3809, 0.5796, 0.285], ["C", "4e", 0.4603, 0.5425, 0.5743], ["H", "4e", 0.1018, 0.2123, 0.525], ["H", "4e", 0.2105, 0.6514, 0.4947], ["H", "4e", 0.204, 0.5614, -0.0031], ["H", "4e", 0.1788, 0.1955, 0.9019], ["H", "4e", 0.3777, 0.0387, 0.2114], ["H", "4e", 0.4353, 0.5767, 0.6321], ["N", "4e", 0.2368, 0.5906, 0.3484], ["Cl", "4e", -0.0018, 0.7252, 0.7685], ["Cl", "4e", 0.4733, 0.0384, 0.6432]], "relaxed_in": "r²SCAN+rVV10", "starting_structure": "a measured one from the Crystallography Open Database"}, "ground_state": {"method": "r²SCAN+rVV10", "program": "our DFT code", "energy_above_hull_meV_per_atom": 324, "magnetic_order": "none"}, "notes_on_the_results": {"notes": ["The basins leave out 3% of the cell, where the density is under 0.001 electrons per bohr³.", "The remaining notes are on the crystal's structure and ground state.", "Its volume ends 8% smaller and its cell's a ends 9% shorter than in the measured structure from which it began. The calculation leaves out thermal and zero-point expansion."]}, "run_times": {"this_property": ["Our DFT code, r²SCAN+rVV10 single point with Bader charges (76 atoms, 48 k-points): 34 s on 16 vCPUs (AMD EPYC)."]}}